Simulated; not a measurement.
{"formula": "Rb2PbHg2Te4", "space_group": "C2/m", "property": "band gap", "method": {"name": "HSE06, without phonons or spin–orbit coupling, but for the values that name the coupling", "program": "dft", "known_error": "In our tests on 150 semiconductors to which it gave 1 to 4 eV, HSE06 missed the measured gap by 0.3 eV on average, and was up to about 1 eV too narrow in ionic ones."}, "notes": ["HSE06's band edges were sought on its k-mesh, at points where the ground state's bands lie at or near their edges, and where its own levels pointed to a narrower gap. So a place that symmetry doesn't fix is usually taken from those bands, and is only rough.", "The change that spin–orbit coupling makes to the gap is from HSE06 made self-consistent with it.", "In our tests on 16 gaps under 4 eV, HSE06 with the coupling was 0.2 eV narrower than measured on average, and it can be 1 eV narrower in an ionic crystal.", "Coordinates of k are in the reciprocal axes of the conventional cell."], "structure": {"cell": {"a": 17.233, "b": 4.656, "c": 8.606, "beta": 109.53}, "sites": [["Rb", "4i", 0.1292, 0, 0.5657], ["Pb", "2a", 0, 0, 0], ["Hg", "4i", 0.3345, 0, 0.0156], ["Te", "4i", 0.2038, 0, 0.1928], ["Te", "4i", 0.4877, 0, 0.2563]], "relaxed_in": "r²SCAN+rVV10", "starting_structure": "a calculated one from the Alexandria database"}, "values": {"band_gap_eV": 1.11, "gap_type": "indirect", "valence_top_at": "near k = (0.14, 0.17, −0.5)", "conduction_bottom_at": "near k = (0.11, 0, −0.11)", "least_direct_gap_eV": 1.44, "least_direct_gap_at": "zone-boundary point k = (0, 0, 0.5)", "band_gap_with_spin_orbit_eV": 1.03, "least_direct_gap_with_spin_orbit_eV": 1.19}, "ground_state": {"method": "r²SCAN+rVV10", "program": "dft", "energy_above_hull_meV_per_atom": 6, "band_gap_eV": 0.7, "band_gap_with_spin_orbit_eV": 0.64, "magnetic_order": "none"}, "run_times": {"this_property": ["HSE06 single point with band energies (9 atoms, 72 k-points, bands at 7 k-points): 62 s on 32 vCPUs (Intel Xeon).", "HSE06 single point with band energies (9 atoms, 12 k-points, bands at 3 k-points): 17 s on 16 vCPUs (Intel Xeon).", "HSE06+SOC single point with band energies (9 atoms, 12 k-points, bands at 3 k-points): 97 s on 16 vCPUs (Intel Xeon).", "Together these used 63 vCPU-minutes."]}}